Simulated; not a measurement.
{"fragment": "MoO2Br2", "formula": "MoO2Br2", "face": "Mo₃Si(110)", "about": "Part of a network of reactions for the thermal atomic layer deposition of Mo3Si on itself. The slab was cut from the crystal at rev-vdW-DF2's lattice (a = 4.891 Å), and is 6.7 Å thick, with its lowest 44% of atoms held and Si outermost. In rev-vdW-DF2 it had the lowest surface energy of 15 endings of 5 low-index faces that aren't polar, each in its smallest cell, at chemical potentials midway between those of the film's equilibria with its two neighbouring solids. In rev-vdW-DF2's tests of this slab with Cl, CO and an adatom, a finer k-mesh than the energies' moved an energy of adsorption by up to 0.008 eV (0.5%), a wider cell (where the site was the same) by 0.005 eV (0.3%), and more held layers by 0.05 eV (3.1%), where the percentages are of those energies' mean size.", "method": "Plane-wave PAW DFT. rev-vdW-DF2 made the structures and vibrations, from starts that learned potentials proposed, and r²SCAN+rVV10, optB88-vdW and RPBE are single points on those structures. optB88-vdW is close kin to rev-vdW-DF2, so their agreement shows little, and RPBE has no dispersion, so it binds large fragments too weakly. A star marks what is adsorbed. Each fragment is alone in its cell on a clean face, where a film that grows is crowded and rough. Energies are electronic, with no zero-point energy unless they say so. The slab is Mo48Si24, with its lowest 32 atoms held, in a cell of 1.35 nm² by 22.5 Å, with a dipole correction. Its k-mesh is 2×2 shifted for structures and 3×3 shifted for energies, which are extrapolated from a Gaussian smearing of 0.2 eV. Each energy had a search for lower electronic states. rev-vdW-DF2's also tested for a magnet, and the other methods have spin only where it found one. Free molecules and solids were relaxed in rev-vdW-DF2 too, in cells and meshes of their own, and each method has one cutoff for them and the slab. Atoms count as bonded within 1.22 times the sum of their covalent radii plus 0.1 Å, and hollows of different stacking aren't told apart. Wavenumbers are with the slab held still, so by the reduced mass the stretch of a bond to one of its atoms is too low, by up to about half where that atom is much the lighter.", "search": "The learned potential PET-MAD relaxed 112 starts, which were made by bringing the free molecule down onto the face, and as that could put its centre on the slab, 72 more that were docked. It then tried 96 changes to the lowest. Another learned potential relaxed 144 more starts. DFT relaxed 2 of the proposed structures.", "known_errors": ["Against 9 binding energies of H, O and small molecules on Ru, Rh and Ir, derived from measurements, the mean absolute error was 0.33 eV (29% of the mean size) in rev-vdW-DF2, 0.49 (43%) in r²SCAN+rVV10, 0.33 (29%) in optB88-vdW and 0.29 (25%) in RPBE. In rev-vdW-DF2, all of them were too strong. RPBE's error is mostly that of NH₃ and two alkanes, which it binds too weakly or not at all. In rev-vdW-DF2, 7 differences between them of over 0.2 eV (0.61 on average) were 25% off, and 100% had the right sign. So rev-vdW-DF2 missed our pass mark (0.2 eV and 25%, with differences under 50% off and 85% right in sign). Trends between faces are barely tested. No measured case had a halogen, a precursor or a large ligand, or was on Mo or a compound.", "In all 26 whole reactions that were checked against tabulated enthalpies (of metal halides, carbonyls and RuO₄), all four methods put the way from the gaseous precursor to the film too far uphill, by a mean 1.6 to 1.9 eV a molecule (47% to 57% of the mean size). Their spread doesn't show this error, and how it's shared among the steps is unknown.", "A random 75 early fragments were searched again, about three times as hard and from another seed. In rev-vdW-DF2 that found a state over 0.1 eV lower (3% of a mean formation energy) in 6 of them, by at most 0.8 eV. The larger ones among them had had about 50 to 65 starts on PET-MAD, where later ones have 112."], "first_starts_that_became_something_else_on_PET-MAD": {"MoO2Br* + Br*": 17}, "adsorption_energy_eV": {"reaction": "MoO2Br2(g) → MoO2Br2*", "rev-vdW-DF2": -3.38, "r²SCAN+rVV10": -3.62, "optB88-vdW": -3.34, "RPBE": -1.33, "range": "2.29 eV, 78% of their mean size (0.28 eV without RPBE)", "signs": "agree"}, "formation_energy_eV": {"reaction": "Mo(solid) + 2 HBr(g) + 2 H2O(g) → MoO2Br2* + 3 H2(g)", "rev-vdW-DF2": -4.01, "r²SCAN+rVV10": -4.08, "optB88-vdW": -4.32, "RPBE": -2.21, "range": "2.11 eV, 58% of their mean size (0.31 eV without RPBE)", "signs": "agree"}, "desorption": {"about": "Whole, by detailed balance with an ideal gas, assuming that every collision sticks with no barrier, on 15 sites a nm². It may react sooner. The adsorbate's atoms vibrate harmonically on a rigid slab, with imaginary modes and those under 50 cm⁻¹ raised to that, which understates the entropy of what is loosely bound.", "°C": [200, 300, 400], "rev-vdW-DF2_zero_point_change_on_adsorbing_eV": 0.02, "free_energy_of_adsorption_at_10_Pa_eV": {"rev-vdW-DF2": [-1.9, -1.6, -1.3], "r²SCAN+rVV10": [-2.14, -1.84, -1.55], "optB88-vdW": [-1.86, -1.56, -1.27], "RPBE": [0.15, 0.45, 0.74]}, "log10_rate_constant_per_s": {"rev-vdW-DF2": [-16.5, -10.4, -6.2], "r²SCAN+rVV10": [-19.1, -12.6, -8.0], "optB88-vdW": [-16.2, -10.1, -5.9], "RPBE": [5.3, 7.6, 9.2], "range": [24.4, 20.2, 17.2], "range_without_RPBE": [2.9, 2.5, 2.1]}}, "in_rev-vdW-DF2": {"bonded": "Mo to 3 Mo and 3 Si; Br to 1 Mo (×2); O to 1 Mo and 1 Si (×2)", "bonds_to_the_slab_Å": {"Mo1–Si(s)": [2.38, 3.17, 3.17], "Mo1–Mo(s)": [2.69, 2.87, 2.87], "Br2–Mo(s)": [2.86], "Br3–Mo(s)": [2.86], "O4–Si(s)": [1.7], "O4–Mo(s)": [2.2], "O5–Si(s)": [1.7], "O5–Mo(s)": [2.2]}, "own_bonds_Å": {"Mo1–Br2": 2.69, "Mo1–Br3": 2.69, "Mo1–O4": 2.06, "Mo1–O5": 2.06}, "bader_charge_e": -2.66, "bader_charges_e": {"Mo1": 0.97, "Br2": -0.48, "Br3": -0.48, "O4": -1.34, "O5": -1.34}, "work_function_eV": {"clean": 4.7, "with_it": 5.11}, "d_band_centre_of_the_bonded_atoms_when_clean_eV": -0.33, "largest_move_of_a_slab_atom_Å": 0.17, "wavenumbers_cm-1": "61 68 79 91 108 124 194 204 211 281 330 442 471 577 623", "poses_and_their_eV_above_it_on_the_structures_mesh": [["Mo to 3 Mo and 3 Si; Br to 1 Mo (×2); O to 1 Mo and 1 Si (×2)", 0.0], ["Mo to 3 Mo and 1 Si; Br to 1 Mo (×2); O to 1 Mo and 1 Si (×2)", 0.59]], "structure_Å": "Mo1 0.00 0.00 1.02; Br2 2.47 0.09 2.08; Br3 -0.74 2.36 2.08; O4 -1.98 -0.53 1.19; O5 0.16 -2.05 1.19; Mo(s) -0.90 0.87 -1.56; Mo(s) 1.12 -0.56 -1.56; Mo(s) -1.31 -1.85 -0.43; Si(s) 1.23 1.74 -0.05; Si(s) -3.01 0.18 0.05; Si(s) 1.18 -2.78 0.05; Mo(s) 3.54 0.69 -0.51; Mo(s) -0.53 3.57 -0.51"}, "run_times": ["a search for a fragment's poses with the learned potential PET-MAD (77 atoms): 1,383 s on 16 vCPUs (AMD EPYC).", "relaxations with a learned potential, and not DFT (77 atoms): 22 s on one shared H100.", "rev-vdW-DF2 relaxation of a slab, 3 runs (72 to 77 atoms): 31 to 166 s each on 16 vCPUs (AMD EPYC).", "rev-vdW-DF2 single point on a slab, with a search for lower electronic states, 3 runs (72 to 77 atoms): 19 to 375 s each on 16 vCPUs (AMD EPYC).", "r²SCAN+rVV10 single point on a slab, with a search for lower electronic states, 2 runs (72 to 77 atoms): 95 to 199 s each on 16 vCPUs (AMD EPYC).", "optB88-vdW single point on a slab, with a search for lower electronic states, 2 runs (72 to 77 atoms): 30 to 60 s each on 16 vCPUs (AMD EPYC).", "RPBE single point on a slab, with a search for lower electronic states, 2 runs (72 to 77 atoms): 39 to 51 s each on 16 vCPUs (AMD EPYC).", "rev-vdW-DF2 force constants of an adsorbate by finite differences in the DFT code (77 atoms): 466 s on 16 vCPUs (AMD EPYC)."]}